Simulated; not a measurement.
{"formula": "Ca2Mg3Zn3Ge3", "space_group": "P-62m", "property": "orbital make-up of the electronic states", "method": {"name": "r²SCAN, with Löwdin's projections of the states", "program": "our DFT code", "known_error": "In our tests on 61 crystals, our DFT code and VASP agreed within 0.05 eV on a centre and 1 point on a share nine times in ten, but another choice of orbitals often changes a share by 10 to 60% of itself, and typically moves a centre by 0.1 eV, or by 0.3 for an early metal's d and 0.7 for a metal's p."}, "notes": ["Our DFT code projects the states on free atoms' orbitals, made orthogonal by Löwdin's method, and our own script averages over energy, so counts and shares are approximate.", "A shell's centre is the mean energy of the middle 80% of its filled states, over all its element's atoms, and its marks are the means around their 10% and 90% points. Its count includes its share of the bonds, so a formally empty shell has one too.", "In our tests against measurement (in arXiv:1505.05245 and arXiv:2007.11150), r²SCAN put the d states of Zn and Cd 1.6 to 3.2 eV too high.", "Energies are from the Fermi level, and states are counted down to −17 eV. A shell may have gaps between its marks, so its centre is a mean and needn't be a level. Weight in a distant band can pull a mark far out, and the centre too.", "Densities of states are of both spins, and are converged to about 5%, except beside narrow peaks and in dips. Those at the Fermi level are averaged over about 0.1 eV, so beside a steep edge they take in its tail.", "The empty d shell of Ca is projected on for the shares, and not for the counts.", "The d shell of Ca is wide enough to take in part of the neighbours' states, so its weight at the Fermi level can be too high."], "caution": "Some of these results are doubtful; see the notes after them.", "structure": {"cell": {"a": 7.903, "c": 4.162}, "sites": [["Ca", "2c", "1/3", "2/3", 0], ["Mg", "3g", 0.2815, 0, 0.5], ["Zn", "3f", 0.807, 0, 0], ["Ge", "3g", 0.6228, 0, 0.5]], "relaxed_in": "r²SCAN", "starting_structure": "a calculated one, made by putting other elements into a structure from the Materials Project or the Crystallography Open Database and relaxing it with the learned potential PET-OMat"}, "values": {"filled_shells": {"Zn 3d": {"electrons_per_atom": 10.0, "centre_eV": -7.45, "lower_mark_eV": -7.7, "upper_mark_eV": -7.1}, "Ge 4s": {"electrons_per_atom": 1.7, "centre_eV": -8.5, "lower_mark_eV": -9.8, "upper_mark_eV": -4.1}, "Ge 4p": {"electrons_per_atom": 4.3, "centre_eV": -2.33, "lower_mark_eV": -4.9, "upper_mark_eV": -0.7}}, "states_at_the_fermi_level_per_eV_per_atom": 0.22, "mean_states_per_eV_per_atom_in_ranges_from_the_fermi_level": {"−1.5 to 0 eV": 0.41, "−0.3 to 0 eV": 0.23, "0 to 0.3 eV": 0.22, "0 to 1.5 eV": 0.18}, "shares_at_the_fermi_level_percent": {"Ge 4p": 31, "Ca 3d": 28, "Ge 4s": 1, "Zn 3d": 1, "the rest": 40}, "states_at_the_fermi_level_per_eV_per_atom_of_its_element": {"Ca 3d": 0.33, "Zn 3d": 0.005, "Ge 4s": 0.007, "Ge 4p": 0.25}}, "ground_state": {"method": "r²SCAN", "program": "our DFT code", "energy_above_hull_meV_per_atom": 19, "magnetic_order": "none"}, "notes_on_the_results": {"notes": ["Within 1.5 eV of the Fermi level the density of states, per eV and atom and averaged over about 0.1 eV, is highest (0.62) at −1.25 eV. It stays above half of that from −2.68 to −0.33 eV, which reaches beyond those 1.5 eV. Within 1.5 eV of the Fermi level it is lowest (0.10) at +0.95 eV.", "The rest of the states lies in shells that aren't named, such as most elements' outer s, or in no orbital, as between the atoms. At the Fermi level it is so large that the named shells are a poor description. Most metals' empty p shells aren't projected on, so their neighbours' counts and shares take in part of that weight."]}, "run_times": {"this_property": ["Our DFT code, r²SCAN single point with density of states, 2 runs (11 atoms, 225 k-points, 1,600-point k-mesh for the density of states): 24 to 28 s each on 16 vCPUs (AMD EPYC).", "Of these, the runs added for the analysis of the shells (methods run: r²SCAN) used 7.5 vCPU-minutes.", "Of these, the runs added for the analysis of the Fermi level (methods run: r²SCAN) used 6.4 vCPU-minutes.", "A calculation may also rest on runs that weren't added for it."]}}